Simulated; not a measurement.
{"formula": "SrAu4Al8Si", "space_group": "P4mm", "property": "Mössbauer parameters", "of": {"nucleus": "197Au"}, "method": {"name": "r²SCAN", "program": "dft", "known_error": "Those of linear gold(I) were 11 to 38% too small, and those of square-planar gold(III) up to 1.9 mm/s off, most of all where the measured one is near zero."}, "notes": ["Spin–orbit coupling is left out, which can move the gradients at and beside Au. In our tests it moved some heavy elements' by next to nothing, and Bi's in Bi₂Se₃ by over half.", "The line was fitted to shifts from −1.47 to +2.45 mm/s, so one outside that range may be further off."], "caution": "Some of these results are doubtful; see the notes after them.", "structure": {"cell": {"a": 4.277, "c": 14.438}, "sites": [["Sr", "1a", 0, 0, 0], ["Au", "1a", 0, 0, 0.2874], ["Au", "1a", 0, 0, 0.7009], ["Au", "1b", 0.5, 0.5, 0.4946], ["Au", "1b", 0.5, 0.5, 0.9075], ["Al", "2c", 0.5, 0, 0.1887], ["Al", "2c", 0.5, 0, 0.3915], ["Al", "2c", 0.5, 0, 0.5993], ["Al", "2c", 0.5, 0, 0.8037], ["Si", "1b", 0.5, 0.5, 0.0827]], "relaxed_in": "r²SCAN", "starting_structure": "a calculated one, made by putting other elements into a structure from the Materials Project or the Crystallography Open Database and relaxing it with the learned potential PET-OMat"}, "values": {"sites": {"Au1": {"isomer_shift_mm_per_s": null, "quadrupole_splitting_mm_per_s": 0.87, "Vzz_1e21_V_per_m2": 8.16, "asymmetry": 0, "Vzz_axis": "along c"}, "Au2": {"isomer_shift_mm_per_s": null, "quadrupole_splitting_mm_per_s": 1.05, "Vzz_1e21_V_per_m2": 9.88, "asymmetry": 0, "Vzz_axis": "along c"}, "Au3": {"isomer_shift_mm_per_s": null, "quadrupole_splitting_mm_per_s": -0.63, "Vzz_1e21_V_per_m2": -5.97, "asymmetry": 0, "Vzz_axis": "along c"}, "Au4": {"isomer_shift_mm_per_s": null, "quadrupole_splitting_mm_per_s": -1.36, "Vzz_1e21_V_per_m2": -12.8, "asymmetry": 0, "Vzz_axis": "along c (towards a neighbouring Si)"}}}, "ground_state": {"method": "r²SCAN", "program": "dft", "energy_above_hull_meV_per_atom": 13, "magnetic_order": "none"}, "notes_on_the_results": {"notes": ["The parameters are for atoms at rest. Velocities are for the γ ray of 77.3 keV. The splitting has the sign of eQVzz, for the ground level's tabulated quadrupole moment Q of +547 mb (Stone, IAEA, INDC(NDS)-0833, 2021). A site's number counts its element's sites in the structure's order.", "At Au1 the isomer shift comes out as +5.51 mm/s.", "At Au1, a coarser mesh of k-points changes the quadrupole splitting by 0.07 mm/s.", "At Au2 the isomer shift comes out as +5.69 mm/s.", "At Au3 the isomer shift comes out as +5.59 mm/s.", "At Au4 the isomer shift comes out as +5.01 mm/s.", "By Löwdin's projections in the DFT code, Au1's d orbitals hold 9.48 electrons, and dxy + dx²−y² − (dxz + dyz)/2 − dz² is −0.01, with z along the axis of Vzz; Au2's d orbitals hold 9.49 electrons, and dxy + dx²−y² − (dxz + dyz)/2 − dz² is −0.02, with z along the axis of Vzz; Au4's d orbitals hold 9.56 electrons, and dxy + dx²−y² − (dxz + dyz)/2 − dz² is +0.03, with z along the axis of Vzz. These counts move charge from anions to cations, so they compare only between sites with like neighbours, and to about 0.03 electron. A positive imbalance makes Vzz more positive, but uneven p orbitals, which aren't counted, often outweigh it.", "The isomer shift is against a source in Pt, from the density at the nucleus by a straight line that is fitted to the measured shifts of 12 sites. It misses those by nearly a fifth of their range, so the shift isn't given as a value.", "The remaining notes are on the crystal's structure and ground state.", "The crystal lies 13 meV per atom above another structure of this formula, one built by analogy with a form of SmAu₄Al₈Si, in space group I4/mmm."]}, "run_times": {"this_property": ["r²SCAN single point with electric field gradients (14 atoms, 726 k-points): 1.8 min on 4 vCPUs (Intel Xeon).", "r²SCAN single point with electric field gradients on a coarser k-mesh as a check (14 atoms, 324 k-points): 94 s on 4 vCPUs (Intel Xeon).", "r²SCAN single point (14 atoms, 324 k-points): 32 s on 4 vCPUs (AMD EPYC).", "Together these used 16 vCPU-minutes."]}}